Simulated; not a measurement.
{"formula": "TiTaGe2Sb2", "space_group": "P4mm", "property": "surface energy and work function", "of": {"face": "(1 0 1)", "terminations": ["Sb, with Ge at 0.37 Å beneath it as cut", "Sb, with Ge at 0.41 Å beneath it as cut"]}, "method": {"name": "r²SCAN on a slab", "program": "dft", "known_error": "In our r²SCAN tests, work functions were 0.2 eV too low on average and up to 0.7 (37 faces of 16 crystals), and five elements' mean surface energies within 21% of measurement; compounds' are untested."}, "notes": ["The surface stress is rough: in our test on one face of a metal, it went from 0.8 to 1.9 N/m with the mesh and the thickness.", "The cut breaks 6.0 Ge–Ge (2.63 Å), 6.0 Sb–Sb (3.23 Å), 6.0 Ta–Sb (2.88 Å), 6.0 Ti–Sb (2.85 Å), 3.0 Ta–Ge (2.75 Å) and 3.0 Ti–Ge (2.74 Å) bonds per nm², for the two new faces together.", "The slab's two sides differ, so its energy and stress are their means, and any pair of numbers is in the order of the terminations.", "The slab is bare and stoichiometric. A learned potential (PET-OMat) chose its cut and starting positions, from which r²SCAN relaxed it, with its middle held. A reconstruction may have been missed, and no other thickness was tried.", "The values leave out spin–orbit coupling."], "values": {"mean_surface_energy_J_per_m2": 1.32, "work_function_eV": [4.71, 4.76], "mean_tensile_surface_stress_averaged_over_directions_N_per_m": 1.9, "outer_atoms_move_out_from_slab_middle_A": [{"Sb": 0.01}, {"Sb": 0.03}]}, "structure": {"cell": {"a": 3.712, "c": 8.223}, "sites": [["Ti", "1a", 0, 0, 0], ["Ta", "1b", 0.5, 0.5, 0.4923], ["Ge", "2c", 0.5, 0, 0.2449], ["Sb", "1a", 0, 0, 0.6365], ["Sb", "1b", 0.5, 0.5, 0.865]], "relaxed_in": "r²SCAN", "starting_structure": "a calculated one from the Open Quantum Materials Database", "slab": {"atoms": 30, "thickness_A": 16.9, "surface_cell": {"a": 3.71, "b": 9.02, "gamma": 90.0}}}, "ground_state": {"method": "r²SCAN", "program": "dft", "energy_above_hull_meV_per_atom": 4, "magnetic_order": "none"}, "notes_on_the_results": {"notes": ["Another cut of this face gives 1.39 J/m², as the mean of its two sides."]}, "run_times": {"this_property": ["The learned potential PET-OMat, first guess at the structure, which DFT may not use (6 atoms): 8 s on 4 vCPUs (Intel Xeon).", "The learned potential PET-OMat, screening and relaxations of candidate slabs, 3 runs (at most 112 atoms): from 34 s (1 face) to 93 s (12 faces) on 16 vCPUs, summing to 2.9 min.", "r²SCAN relaxation in a fixed cell, 5 runs (cell with vacuum): from 16 s (12 atoms, 100 k-points, 4 steps) to 4.3 min (60 atoms, 20 k-points, 8 steps) on 16 vCPUs (Intel Xeon), summing to 8.7 min.", "r²SCAN single point, 4 runs: from 36 s to 99 s (both of those: 6 atoms, 1,800 k-points) on 4 vCPUs (Intel Xeon), summing to 4.1 min.", "r²SCAN single point, 6 runs: from 31 s (12 atoms, 1,080 k-points) to 3.1 min (48 atoms, 60 k-points, cell with vacuum) on 16 vCPUs (Intel Xeon), summing to 9.5 min.", "Together these used 5.9 vCPU-hours.", "These runs were for 5 cuts of its faces together."]}}